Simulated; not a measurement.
{"material": "amorphous SiO₂/largely crystalline HfO₂ with an oxide layer of 75% V and 25% Lu", "family": "dipole layers between amorphous silica and largely crystalline hafnia", "design": {"dopant": "Lu", "codopant": "V", "share": 75}, "added_cations_1e14_per_cm2": {"Lu": 1.81, "V": 5.44}, "method": "Learned potentials made this structure. NEP89 quenched the two films, and PET-MAD relaxed them, and then, with every mass set to 25 u, melted the middle of the stack at 5000 K, held it at 3200 K for 4.5 ps, cooled it to 1400 K in 9 ps and then to 100 K, and relaxed it. r²SCAN at 500 eV (PAW, Γ point, dipole correction) then relaxed it for up to 12 steps, towards 0.12 eV/Å. Atoms tagged 0 stayed where the potentials put them, and those tagged 2 moved as one body. The undoped stacks' and crystalline oxides' values were calculated beforehand in the DFT code, with the same PAW files. A threshold shift is the vacuum step of a blank, which is the same stack with a layer of HfO₂, less this stack's.", "check_against_measurements": "This method missed its check: for six elements, differences between mean shifts were 0.32 V off, where 0.25 was allowed and predicting no change gives 0.44. That supports a large change's direction, and not its size. The other quantities are unchecked. No measured shift was compared for Lu. No measured shift was compared for V.", "limits": "There is no silicon channel, gate metal or fixed charge, and the layer was put at the interface by hand. The potentials have no explicit long-range electrostatics. PET-MAD's energies favour large dipoles more than r²SCAN's do, so it probably exaggerates differences between layers. The slab's free faces can set its gap. The melt's height is fixed by an assumed volume for each oxide, which the added thickness mostly repeats.", "note": "This is one small glass. Its step scatters from glass to glass by 0.6 to 1.2 V, depending on the layer, so only the mean of many is a prediction. A state's shares are as the DFT code divides it among the atoms, and another division would give other shares.", "zero_of_the_shifts": "The blank only adds HfO₂ to HfO₂, which should shift nothing, yet its vacuum step lies 0.26 ± 0.05 V from that of the stack with no layer, for an unknown cause. So the zero of these shifts is unsure by about that much, and those from the blank were mostly more negative than the measured ones. This layer's mean shift is negative from the blank and positive from the stack with no layer, so the calculation doesn't show which way it moves a threshold.", "threshold_shift_of_all_cells_V": {"mean": -0.112, "standard_error": 0.066, "cells": 127, "mean_from_the_stack_with_no_layer": 0.15}, "r2SCAN": {"vacuum_step_hafnia_less_silica_eV": -1.789, "slab_gap_eV": 1.922, "highest_filled_state_shares": {"O": 0.92, "Si": 0.03, "Hf": 0.0, "V": 0.01, "Lu": 0.05}, "lowest_empty_state_shares": {"O": 0.24, "Si": 0.0, "Hf": 0.03, "V": 0.74, "Lu": 0.0}, "threshold_shift_V": 1.015, "largest_force_left_eV_per_angstrom": 0.072, "dopants": {"Lu": {"effective_coordination_number": 4.91, "oxygen_bond_angstrom": 2.163, "share_of_its_oxygens_on_Si": 0.5, "share_of_its_oxygens_on_Hf": 0.0}, "V": {"effective_coordination_number": 3.88, "oxygen_bond_angstrom": 1.714, "share_of_its_oxygens_on_Si": 0.09, "share_of_its_oxygens_on_Hf": 0.65}}, "Si_O_Si_bridges": 44, "oxygens_on_one_Si": 8, "O_O_bonds": 0}, "structure_from_the_learned_potentials": {"cell_angstrom": [10.5, 10.5, 30.0], "elements": "O O O O O O Si O O O O Si O Si O O O O O O Si Si O O O Si O O Si Si O O Si O O O Si Si O O O Si O Si O Si O O O O O Si Si Si O O Si Si O Si O Si O Si O O O Si O O O Si O O O Hf O O O Hf Hf Hf O O O Hf Hf O O O O O O O O O O O Hf O O Hf O Hf O Hf O O Hf Hf O O Hf O O Hf Hf Hf O O O O O Hf Hf Hf O O O O O O Hf O O O Hf Hf O O Hf Hf O O O V O O O Lu O V O O O V O O V Lu O V O O V O O O O O", "tags": "10001101011011010100010001101011110100110100101110011000110110110010001012112222121121221212222111111221211221212112211222212111121221121112221211111111111111111111111111", "positions_angstrom": [[10.487, 5.305, 12.452], [0.661, 9.747, 8.235], [6.392, 0.08, 5.97], [7.056, 6.276, 7.86], [9.097, 1.071, 11.813], [6.558, 4.454, 9.706], [3.548, 4.322, 8.482], [0.764, 0.398, 13.116], [1.014, 5.761, 5.612], [2.265, 8.633, 10.143], [4.958, 6.677, 15.59], [2.032, 4.522, 5.911], [3.783, 7.036, 11.659], [6.434, 9.333, 10.0], [0.21, 8.219, 6.117], [8.559, 2.076, 9.509], [8.786, 9.761, 6.96], [3.619, 5.418, 9.643], [6.623, 9.384, 8.384], [3.448, 2.837, 9.129], [7.683, 5.137, 8.791], [3.591, 8.587, 11.109], [4.848, 4.446, 7.513], [6.923, 8.059, 6.035], [3.56, 4.6, 5.259], [10.339, 6.016, 9.555], [4.966, 4.563, 11.774], [0.083, 6.417, 8.024], [1.667, 9.985, 9.491], [8.781, 2.547, 7.984], [7.274, 8.143, 10.772], [2.443, 4.707, 11.913], [1.959, 9.332, 16.877], [3.449, 9.708, 12.221], [0.452, 0.403, 5.857], [0.664, 2.744, 11.846], [10.4, 6.648, 6.414], [6.131, 1.59, 6.538], [0.624, 4.654, 9.991], [8.954, 7.527, 12.691], [1.228, 3.154, 5.462], [0.92, 4.302, 11.569], [7.602, 1.926, 7.097], [0.953, 1.858, 6.423], [0.167, 7.165, 10.643], [5.069, 4.354, 5.906], [8.756, 5.794, 9.784], [4.906, 8.94, 10.226], [7.097, 2.844, 11.616], [2.431, 1.623, 7.033], [10.278, 2.245, 7.477], [0.226, 1.181, 11.807], [7.859, 1.572, 10.889], [3.51, 1.493, 8.225], [5.62, 2.829, 5.586], [5.017, 1.381, 7.691], [7.448, 7.233, 12.113], [6.502, 4.343, 11.33], [8.871, 6.285, 5.927], [3.708, 5.464, 11.265], [0.856, 0.462, 10.498], [7.275, 6.494, 6.268], [7.273, 5.622, 11.984], [10.451, 6.927, 12.246], [2.263, 4.556, 7.523], [8.531, 4.134, 7.853], [6.873, 0.303, 10.606], [10.399, 9.663, 6.79], [6.222, 5.468, 5.514], [3.064, 0.186, 9.034], [0.909, 7.804, 13.143], [7.186, 9.444, 6.849], [5.953, 9.66, 19.618], [4.042, 10.218, 24.728], [3.64, 9.052, 20.119], [9.204, 7.642, 20.414], [9.279, 2.571, 22.727], [7.539, 7.777, 24.683], [7.544, 10.22, 24.731], [5.79, 3.818, 24.311], [5.837, 2.881, 20.676], [7.541, 1.16, 23.206], [9.296, 1.57, 19.202], [7.508, 1.43, 21.097], [4.04, 2.525, 24.678], [0.312, 0.102, 19.523], [4.045, 6.405, 23.205], [9.292, 0.041, 22.917], [7.782, 5.697, 16.214], [4.039, 4.968, 24.736], [0.771, 8.931, 20.477], [2.285, 2.564, 22.726], [0.545, 4.964, 24.741], [9.287, 7.818, 22.725], [5.794, 0.042, 22.914], [7.457, 3.947, 20.599], [6.648, 8.442, 16.112], [0.734, 9.962, 17.716], [2.355, 2.522, 20.603], [7.48, 6.885, 21.14], [4.122, 3.846, 20.16], [5.794, 9.07, 24.303], [5.788, 2.568, 22.723], [3.658, 5.01, 18.516], [7.54, 4.969, 24.74], [9.179, 2.956, 20.659], [4.099, 2.139, 17.325], [0.535, 2.522, 24.681], [9.289, 3.819, 24.315], [5.702, 7.691, 20.286], [5.793, 5.289, 22.921], [4.136, 1.401, 20.991], [7.542, 6.408, 23.211], [4.096, 6.642, 21.135], [8.901, 9.572, 20.161], [2.295, 9.067, 24.304], [0.546, 6.402, 23.208], [7.589, 0.319, 19.362], [2.09, 6.193, 19.231], [2.301, 7.814, 22.719], [7.534, 2.526, 24.684], [4.049, 7.775, 24.676], [9.293, 5.292, 22.928], [2.333, 7.678, 20.624], [4.041, 1.156, 23.203], [6.246, 2.77, 17.049], [0.412, 6.461, 21.042], [7.215, 7.41, 18.81], [0.547, 1.437, 21.111], [0.55, 7.773, 24.675], [3.068, 4.525, 16.64], [2.293, 5.286, 22.918], [9.292, 9.071, 24.308], [8.441, 10.191, 14.759], [9.803, 7.888, 15.904], [0.543, 10.214, 24.734], [6.322, 6.537, 17.309], [4.118, 0.175, 19.063], [5.697, 4.581, 17.872], [2.29, 0.038, 22.915], [0.541, 1.154, 23.208], [2.291, 3.818, 24.311], [8.198, 3.122, 16.973], [5.794, 7.817, 22.719], [9.699, 4.554, 19.26], [3.671, 3.051, 15.928], [2.874, 2.142, 14.756], [1.785, 7.681, 16.992], [1.648, 9.68, 15.328], [2.825, 0.166, 13.894], [6.375, 0.85, 16.175], [7.476, 10.078, 16.096], [5.268, 3.36, 15.384], [1.866, 3.796, 19.035], [3.409, 9.804, 17.418], [8.98, 4.463, 16.117], [0.049, 5.318, 16.63], [4.714, 6.802, 18.627], [0.15, 7.014, 17.011], [10.339, 9.223, 14.212], [6.399, 7.764, 13.254], [0.708, 4.972, 19.816], [8.315, 10.162, 17.543], [0.646, 3.906, 21.163], [5.51, 8.014, 14.759], [9.134, 4.009, 14.619], [9.97, 7.189, 18.572], [2.242, 0.977, 19.316], [6.033, 1.741, 18.918], [4.429, 9.234, 14.673]]}, "structure_after_r2SCAN": {"cell_angstrom": [10.5, 10.5, 30.0], "elements": "O O O O O O Si O O O O Si O Si O O O O O O Si Si O O O Si O O Si Si O O Si O O O Si Si O O O Si O Si O Si O O O O O Si Si Si O O Si Si O Si O Si O Si O O O Si O O O Si O O O Hf O O O Hf Hf Hf O O O Hf Hf O O O O O O O O O O O Hf O O Hf O Hf O Hf O O Hf Hf O O Hf O O Hf Hf Hf O O O O O Hf Hf Hf O O O O O O Hf O O O Hf Hf O O Hf Hf O O O V O O O Lu O V O O O V O O V Lu O V O O V O O O O O", "tags": "10001101011011010100010001101011110100110100101110011000110110110010001012112222121121221212222111111221211221212112211222212111121221121112221211111111111111111111111111", "positions_angstrom": [[10.465, 5.215, 12.444], [0.661, 9.747, 8.235], [6.392, 0.08, 5.97], [7.056, 6.276, 7.86], [9.097, 1.035, 11.814], [6.557, 4.443, 9.698], [3.548, 4.322, 8.482], [0.74, 0.326, 13.162], [1.014, 5.761, 5.612], [2.289, 8.584, 10.097], [4.949, 6.549, 15.578], [2.032, 4.522, 5.911], [3.786, 6.997, 11.666], [6.438, 9.321, 10.0], [0.21, 8.219, 6.117], [8.57, 2.065, 9.51], [8.786, 9.761, 6.96], [3.613, 5.42, 9.64], [6.623, 9.384, 8.384], [3.448, 2.837, 9.129], [7.683, 5.137, 8.791], [3.59, 8.538, 11.095], [4.848, 4.446, 7.513], [6.923, 8.059, 6.035], [3.56, 4.6, 5.259], [10.342, 5.977, 9.547], [4.949, 4.514, 11.757], [0.083, 6.417, 8.024], [1.681, 9.952, 9.482], [8.781, 2.547, 7.984], [7.278, 8.134, 10.78], [2.425, 4.664, 11.885], [1.979, 9.16, 16.92], [3.413, 9.641, 12.222], [0.452, 0.403, 5.857], [0.687, 2.668, 11.839], [10.4, 6.648, 6.414], [6.131, 1.59, 6.538], [0.59, 4.586, 9.974], [8.962, 7.458, 12.68], [1.228, 3.154, 5.462], [0.906, 4.23, 11.548], [7.602, 1.926, 7.097], [0.953, 1.858, 6.423], [0.211, 7.093, 10.662], [5.069, 4.354, 5.906], [8.755, 5.796, 9.786], [4.913, 8.922, 10.24], [7.098, 2.82, 11.609], [2.431, 1.623, 7.033], [10.278, 2.245, 7.477], [0.227, 1.108, 11.832], [7.868, 1.552, 10.884], [3.51, 1.493, 8.225], [5.62, 2.829, 5.586], [5.017, 1.381, 7.691], [7.447, 7.206, 12.108], [6.491, 4.314, 11.316], [8.871, 6.285, 5.927], [3.696, 5.429, 11.261], [0.859, 0.368, 10.539], [7.275, 6.494, 6.268], [7.243, 5.602, 11.974], [10.454, 6.837, 12.255], [2.263, 4.556, 7.523], [8.531, 4.134, 7.853], [6.875, 0.289, 10.605], [10.399, 9.663, 6.79], [6.222, 5.468, 5.514], [3.064, 0.186, 9.034], [0.908, 7.691, 13.183], [7.186, 9.444, 6.849], [5.992, 9.489, 19.687], [4.092, 10.028, 24.79], [3.673, 8.86, 20.175], [9.275, 7.462, 20.475], [9.328, 2.382, 22.788], [7.588, 7.588, 24.744], [7.594, 10.031, 24.792], [5.84, 3.629, 24.372], [5.89, 2.676, 20.732], [7.591, 0.971, 23.267], [9.344, 1.384, 19.258], [7.551, 1.23, 21.152], [4.09, 2.335, 24.739], [0.356, -0.088, 19.595], [4.094, 6.215, 23.266], [9.341, -0.149, 22.978], [7.742, 5.564, 16.223], [4.089, 4.778, 24.798], [0.803, 8.731, 20.549], [2.334, 2.375, 22.787], [0.595, 4.775, 24.802], [9.336, 7.629, 22.787], [5.843, -0.148, 22.975], [7.51, 3.744, 20.66], [6.636, 8.326, 16.114], [0.771, 9.779, 17.792], [2.414, 2.338, 20.666], [7.536, 6.715, 21.182], [4.169, 3.647, 20.237], [5.844, 8.88, 24.364], [5.837, 2.379, 22.784], [3.694, 4.813, 18.584], [7.59, 4.78, 24.802], [9.232, 2.754, 20.717], [4.088, 2.028, 17.412], [0.585, 2.333, 24.743], [9.338, 3.63, 24.377], [5.746, 7.507, 20.314], [5.843, 5.1, 22.982], [4.191, 1.206, 21.056], [7.591, 6.218, 23.272], [4.142, 6.45, 21.19], [8.94, 9.376, 20.165], [2.345, 8.877, 24.365], [0.595, 6.212, 23.27], [7.629, 0.136, 19.4], [2.119, 5.99, 19.297], [2.35, 7.624, 22.78], [7.584, 2.337, 24.745], [4.098, 7.586, 24.738], [9.343, 5.103, 22.99], [2.382, 7.48, 20.683], [4.091, 0.966, 23.265], [6.239, 2.616, 17.076], [0.455, 6.257, 21.106], [7.193, 7.232, 18.822], [0.584, 1.253, 21.176], [0.6, 7.583, 24.736], [3.043, 4.406, 16.717], [2.343, 5.097, 22.98], [9.342, 8.882, 24.37], [8.436, 10.079, 14.764], [9.816, 7.767, 15.956], [0.593, 10.024, 24.795], [6.281, 6.396, 17.319], [4.149, -0.022, 19.125], [5.708, 4.428, 17.912], [2.339, -0.151, 22.976], [0.59, 0.965, 23.269], [2.341, 3.629, 24.372], [8.185, 2.979, 16.954], [5.844, 7.628, 22.78], [9.754, 4.346, 19.314], [3.634, 2.928, 16.009], [2.806, 2.035, 14.854], [1.794, 7.508, 17.014], [1.66, 9.558, 15.379], [2.824, 0.067, 13.926], [6.342, 0.726, 16.142], [7.455, 9.964, 16.09], [5.225, 3.233, 15.444], [1.896, 3.588, 19.099], [3.432, 9.622, 17.478], [8.937, 4.33, 16.093], [0.009, 5.168, 16.619], [4.702, 6.631, 18.665], [0.153, 6.848, 17.039], [10.344, 9.112, 14.253], [6.42, 7.735, 13.279], [0.756, 4.772, 19.886], [8.29, 10.056, 17.543], [0.697, 3.725, 21.247], [5.488, 7.905, 14.768], [9.07, 3.898, 14.586], [9.998, 7.0, 18.622], [2.288, 0.787, 19.402], [6.083, 1.57, 18.945], [4.411, 9.137, 14.716]]}, "run_times": ["melt and quench of 2 cells with the learned potential PET-MAD, 64 runs (170 atoms): 2,165 to 5,495 s each on 4 vCPUs (AMD EPYC, Intel Xeon).", "r²SCAN relaxation, 128 runs (170 atoms): 115 to 897 s each on 16 vCPUs (AMD EPYC, Intel Xeon).", "HSE06 single point, 4 runs (170 atoms): 672 to 1,406 s each on 16 vCPUs (AMD EPYC, Intel Xeon)."]}